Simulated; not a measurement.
{"material": "amorphous Si₀.₅Ti₀.₅O₁.₂₂N₀.₅₂ on GaN", "family": "amorphous insulators on GaN and silicon carbide", "design": {"channel": "GaN", "host": "Ti", "guest": "Si", "share": 0.5, "nitrogen": 0.3}, "what": "one periodic stack of amorphous Si₀.₅Ti₀.₅O₁.₂₂N₀.₅₂ and GaN(0001), with two interfaces", "formula": "Ga120Ti22H18N146O58Si22", "method": "Quenched from the melt with the learned potential PET-MAD, and partly relaxed in r²SCAN with the channel's inner planes held. The barriers use this stack's line-up, HSE06 edges for the channel, and dielectric-dependent PBE0 edges for the vibrating glass. The channel is two mirrored halves, whose backs are capped with hydrogen and face each other across a gap.", "check_against_measurements": {"summary": "Barriers for holes were compared with 18 photoemission values from three groups, mostly of simple oxides on GaN. A change of insulator within one group's values was 0.63 eV off, against 1.03 eV for predicting no change, but among the metal oxides alone it was hardly better than predicting no change. Barriers for electrons failed the same check (1.6 eV off, no better than no change), and oxynitrides, the interface's own dipole and the other properties are unchecked.", "properties": {"barrier for holes": {"bar": "missed, with an error in a change of 0.63 eV, where 0.5 was allowed and predicting no change gives 1.03", "least_change_taken_as_resolved": "0.65 eV"}}, "failed": {"barrier for electrons": "an error in a change of 1.63 eV, against a bar of 0.50 and 1.60 for predicting no change"}}, "known_limit": "Against 12 measured cases on GaN and SiC, ten of this method's conduction edges were within about 0.8 eV, as often high as low. MgO's was about 3 eV too low, and that of an oxide of Al and Ti 1.5 eV too high. So a change in the barrier for electrons between insulators was no better than predicting none.", "caveats": ["By our own rule, a cell is partly crystallised if its cations' strongest Bragg peak is over half a perfect crystal's. Glassy ones have 0.15 to 0.4 of it, and some lie between.", "The hybrid's gaps of these glasses can miss those of real films by about 2 eV either way. Silica's is 9.9 eV against a measured 8.9 (Afanas'ev and Stesmans, 2000), and MgO's barriers on GaN are 2.3 eV for holes and 0.1 for electrons, against a measured 1.2 and 2.8 (Supardan and colleagues, 2019)."], "against_photoemission": "This very pair wasn't compared. In the check's SiO₂ on GaN, the barrier for holes is within 0.1 eV of the median of 2 series of measurements (whose values span 1.2 eV). In the check's TiO₂ on GaN, the insulator's conduction edge over the channel's valence edge is 0.53 eV above one group's measured value, and the barrier for holes is 0.34 eV above one group's measured value. Nitrogen moves the valence edge, and this design may miss by another amount.", "quench_ps": 13.8, "partly_crystallised": false, "strongest_bragg_peak_of_the_cations": 0.169, "barriers_ev": {"electrons": 0.74, "holes": 0.679}, "r2scan_gap_at_one_k_point_ev": 1.387, "largest_force_left_ev_angstrom": 0.119, "structure_from_learned_potential": {"lattice_angstrom": [[9.567, 5.524, 0.0], [-9.567, 5.524, 0.0], [0.0, 0.0, 45.298]], "sites_fractional": [["Ga", 0.9931, 0.4984, 0.6223], ["Ga", 0.1613, 0.8345, 0.6173], ["Ga", 0.0043, 0.0064, 0.6175], ["Ga", 0.1632, 0.3339, 0.6174], ["Ga", 0.3292, 0.6671, 0.6169], ["Ga", 0.341, 0.1752, 0.6227], ["Ga", 0.5006, 0.5036, 0.6165], ["Ga", 0.6715, 0.835, 0.6173], ["Ga", 0.4941, 0.9984, 0.6176], ["Ga", 0.6655, 0.3361, 0.6165], ["Ga", 0.8288, 0.6646, 0.6202], ["Ga", 0.8166, 0.1591, 0.6217], ["N", 0.1604, 0.6638, 0.6046], ["N", 0.3308, 0.0044, 0.6054], ["N", 0.1741, 0.1732, 0.605], ["N", 0.3314, 0.5025, 0.6044], ["N", 0.5001, 0.8334, 0.6055], ["N", 0.4985, 0.3354, 0.6041], ["N", 0.6685, 0.6685, 0.6033], ["N", 0.8368, 0.0071, 0.6049], ["N", 0.6588, 0.1647, 0.6042], ["N", 0.8346, 0.5023, 0.6049], ["N", 0.9937, 0.8332, 0.6049], ["N", 0.9891, 0.3283, 0.607], ["Ga", 0.1648, 0.6654, 0.5619], ["Ga", 0.333, 0.0016, 0.5622], ["Ga", 0.1688, 0.1678, 0.5621], ["Ga", 0.3332, 0.5002, 0.5614], ["Ga", 0.5003, 0.8333, 0.5617], ["Ga", 0.4989, 0.3326, 0.5616], ["Ga", 0.6679, 0.6669, 0.5612], ["Ga", 0.8345, 0.0021, 0.562], ["Ga", 0.6664, 0.1665, 0.5615], ["Ga", 0.8346, 0.5012, 0.5621], ["Ga", 0.9983, 0.8326, 0.562], ["Ga", 0.9974, 0.3326, 0.5631], ["N", 0.0, 0.5, 0.5479], ["N", 0.1667, 0.8333, 0.5479], ["N", 0.0, 0.0, 0.5479], ["N", 0.1667, 0.3333, 0.5479], ["N", 0.3333, 0.6667, 0.5479], ["N", 0.3333, 0.1667, 0.5479], ["N", 0.5, 0.5, 0.5479], ["N", 0.6667, 0.8333, 0.5479], ["N", 0.5, 0.0, 0.5479], ["N", 0.6667, 0.3333, 0.5479], ["N", 0.8333, 0.6667, 0.5479], ["N", 0.8333, 0.1667, 0.5479], ["Ga", 0.0, 0.5, 0.5047], ["Ga", 0.1667, 0.8333, 0.5047], ["Ga", 0.0, 0.0, 0.5047], ["Ga", 0.1667, 0.3333, 0.5047], ["Ga", 0.3333, 0.6667, 0.5047], ["Ga", 0.3333, 0.1667, 0.5047], ["Ga", 0.5, 0.5, 0.5047], ["Ga", 0.6667, 0.8333, 0.5047], ["Ga", 0.5, 0.0, 0.5047], ["Ga", 0.6667, 0.3333, 0.5047], ["Ga", 0.8333, 0.6667, 0.5047], ["Ga", 0.8333, 0.1667, 0.5047], ["N", 0.1667, 0.6667, 0.4906], ["N", 0.3333, 1.0, 0.4906], ["N", 0.1667, 0.1667, 0.4906], ["N", 0.3333, 0.5, 0.4906], ["N", 0.5, 0.8333, 0.4906], ["N", 0.5, 0.3333, 0.4906], ["N", 0.6667, 0.6667, 0.4906], ["N", 0.8333, 1.0, 0.4906], ["N", 0.6667, 0.1667, 0.4906], ["N", 0.8333, 0.5, 0.4906], ["N", 0.0, 0.8333, 0.4906], ["N", 1.0, 0.3333, 0.4906], ["Ga", 0.1667, 0.6667, 0.4474], ["Ga", 0.3333, 1.0, 0.4474], ["Ga", 0.1667, 0.1667, 0.4474], ["Ga", 0.3333, 0.5, 0.4474], ["Ga", 0.5, 0.8333, 0.4474], ["Ga", 0.5, 0.3333, 0.4474], ["Ga", 0.6667, 0.6667, 0.4474], ["Ga", 0.8333, 1.0, 0.4474], ["Ga", 0.6667, 0.1667, 0.4474], ["Ga", 0.8333, 0.5, 0.4474], ["Ga", 0.0, 0.8333, 0.4474], ["Ga", 1.0, 0.3333, 0.4474], ["N", 0.0, 0.5, 0.4333], ["N", 0.1667, 0.8333, 0.4333], ["N", 0.0, 0.0, 0.4333], ["N", 0.1667, 0.3333, 0.4333], ["N", 0.3333, 0.6667, 0.4333], ["N", 0.3333, 0.1667, 0.4333], ["N", 0.5, 0.5, 0.4333], ["N", 0.6667, 0.8333, 0.4333], ["N", 0.5, 0.0, 0.4333], ["N", 0.6667, 0.3333, 0.4333], ["N", 0.8333, 0.6667, 0.4333], ["N", 0.8333, 0.1667, 0.4333], ["Ga", 0.0, 0.5, 0.3901], ["Ga", 0.1667, 0.8333, 0.3901], ["Ga", 0.0, 0.0, 0.3901], ["Ga", 0.1667, 0.3333, 0.3901], ["Ga", 0.3333, 0.6667, 0.3901], ["Ga", 0.3333, 0.1667, 0.3901], ["Ga", 0.5, 0.5, 0.3901], ["Ga", 0.6667, 0.8333, 0.3901], ["Ga", 0.5, 0.0, 0.3901], ["Ga", 0.6667, 0.3333, 0.3901], ["Ga", 0.8333, 0.6667, 0.3901], ["Ga", 0.8333, 0.1667, 0.3901], ["N", 0.1667, 0.6667, 0.3759], ["N", 0.3333, 1.0, 0.3759], ["N", 0.1667, 0.1667, 0.3759], ["N", 0.3333, 0.5, 0.3759], ["N", 0.5, 0.8333, 0.3759], ["N", 0.5, 0.3333, 0.3759], ["N", 0.6667, 0.6667, 0.3759], ["N", 0.8333, 1.0, 0.3759], ["N", 0.6667, 0.1667, 0.3759], ["N", 0.8333, 0.5, 0.3759], ["N", 0.0, 0.8333, 0.3759], ["N", 1.0, 0.3333, 0.3759], ["H", 0.3333, 1.0, 0.3534], ["H", 0.1667, 0.1667, 0.3534], ["H", 0.3333, 0.5, 0.3534], ["H", 0.5, 0.8333, 0.3534], ["H", 0.6667, 0.6667, 0.3534], ["H", 0.6667, 0.1667, 0.3534], ["H", 0.8333, 0.5, 0.3534], ["H", 0.0, 0.8333, 0.3534], ["H", 1.0, 0.3333, 0.3534], ["Ga", 0.0002, 0.5077, 0.9975], ["Ga", 0.172, 0.8337, 0.9998], ["Ga", 0.0021, 0.9979, 0.0062], ["Ga", 0.1667, 0.3318, 0.9984], ["Ga", 0.3372, 0.6677, 0.0006], ["Ga", 0.3397, 0.1617, 0.0], ["Ga", 0.5018, 0.4909, 0.9967], ["Ga", 0.6665, 0.8305, 0.0016], ["Ga", 0.5042, 0.0011, 0.0033], ["Ga", 0.668, 0.3282, 0.9968], ["Ga", 0.8271, 0.6616, 0.0001], ["Ga", 0.8335, 0.1677, 0.9973], ["N", 0.1687, 0.6655, 0.0139], ["N", 0.3345, 0.9961, 0.0159], ["N", 0.1707, 0.1652, 0.0135], ["N", 0.3357, 0.4965, 0.0119], ["N", 0.5031, 0.8322, 0.0159], ["N", 0.5029, 0.3288, 0.0138], ["N", 0.6605, 0.6618, 0.0143], ["N", 0.8357, 0.0011, 0.0136], ["N", 0.6726, 0.1686, 0.0146], ["N", 0.8313, 0.4976, 0.0134], ["N", 0.9986, 0.8288, 0.0139], ["N", 0.001, 0.3375, 0.012], ["Ga", 0.1665, 0.6659, 0.057], ["Ga", 0.3333, 0.9995, 0.0581], ["Ga", 0.1692, 0.1683, 0.0576], ["Ga", 0.3346, 0.4996, 0.0561], ["Ga", 0.5, 0.8329, 0.0582], ["Ga", 0.5016, 0.3334, 0.0566], ["Ga", 0.665, 0.665, 0.0572], ["Ga", 0.8323, 0.0009, 0.0577], ["Ga", 0.6682, 0.1685, 0.0572], ["Ga", 0.8327, 0.4986, 0.0565], ["Ga", 0.9997, 0.831, 0.0578], ["Ga", 0.0, 0.3346, 0.0559], ["N", 0.0, 0.5, 0.0715], ["N", 0.1667, 0.8333, 0.0715], ["N", 0.0, 0.0, 0.0715], ["N", 0.1667, 0.3333, 0.0715], ["N", 0.3333, 0.6667, 0.0715], ["N", 0.3333, 0.1667, 0.0715], ["N", 0.5, 0.5, 0.0715], ["N", 0.6667, 0.8333, 0.0715], ["N", 0.5, 0.0, 0.0715], ["N", 0.6667, 0.3333, 0.0715], ["N", 0.8333, 0.6667, 0.0715], ["N", 0.8333, 0.1667, 0.0715], ["Ga", 0.0, 0.5, 0.1147], ["Ga", 0.1667, 0.8333, 0.1147], ["Ga", 0.0, 0.0, 0.1147], ["Ga", 0.1667, 0.3333, 0.1147], ["Ga", 0.3333, 0.6667, 0.1147], ["Ga", 0.3333, 0.1667, 0.1147], ["Ga", 0.5, 0.5, 0.1147], ["Ga", 0.6667, 0.8333, 0.1147], ["Ga", 0.5, 0.0, 0.1147], ["Ga", 0.6667, 0.3333, 0.1147], ["Ga", 0.8333, 0.6667, 0.1147], ["Ga", 0.8333, 0.1667, 0.1147], ["N", 0.1667, 0.6667, 0.1288], ["N", 0.3333, 1.0, 0.1288], ["N", 0.1667, 0.1667, 0.1288], ["N", 0.3333, 0.5, 0.1288], ["N", 0.5, 0.8333, 0.1288], ["N", 0.5, 0.3333, 0.1288], ["N", 0.6667, 0.6667, 0.1288], ["N", 0.8333, 1.0, 0.1288], ["N", 0.6667, 0.1667, 0.1288], ["N", 0.8333, 0.5, 0.1288], ["N", 0.0, 0.8333, 0.1288], ["N", 1.0, 0.3333, 0.1288], ["Ga", 0.1667, 0.6667, 0.172], ["Ga", 0.3333, 1.0, 0.172], ["Ga", 0.1667, 0.1667, 0.172], ["Ga", 0.3333, 0.5, 0.172], ["Ga", 0.5, 0.8333, 0.172], ["Ga", 0.5, 0.3333, 0.172], ["Ga", 0.6667, 0.6667, 0.172], ["Ga", 0.8333, 1.0, 0.172], ["Ga", 0.6667, 0.1667, 0.172], ["Ga", 0.8333, 0.5, 0.172], ["Ga", 0.0, 0.8333, 0.172], ["Ga", 1.0, 0.3333, 0.172], ["N", 0.0, 0.5, 0.1861], ["N", 0.1667, 0.8333, 0.1861], ["N", 0.0, 0.0, 0.1861], ["N", 0.1667, 0.3333, 0.1861], ["N", 0.3333, 0.6667, 0.1861], ["N", 0.3333, 0.1667, 0.1861], ["N", 0.5, 0.5, 0.1861], ["N", 0.6667, 0.8333, 0.1861], ["N", 0.5, 0.0, 0.1861], ["N", 0.6667, 0.3333, 0.1861], ["N", 0.8333, 0.6667, 0.1861], ["N", 0.8333, 0.1667, 0.1861], ["Ga", 0.0, 0.5, 0.2293], ["Ga", 0.1667, 0.8333, 0.2293], ["Ga", 0.0, 0.0, 0.2293], ["Ga", 0.1667, 0.3333, 0.2293], ["Ga", 0.3333, 0.6667, 0.2293], ["Ga", 0.3333, 0.1667, 0.2293], ["Ga", 0.5, 0.5, 0.2293], ["Ga", 0.6667, 0.8333, 0.2293], ["Ga", 0.5, 0.0, 0.2293], ["Ga", 0.6667, 0.3333, 0.2293], ["Ga", 0.8333, 0.6667, 0.2293], ["Ga", 0.8333, 0.1667, 0.2293], ["N", 0.1667, 0.6667, 0.2435], ["N", 0.3333, 1.0, 0.2435], ["N", 0.1667, 0.1667, 0.2435], ["N", 0.3333, 0.5, 0.2435], ["N", 0.5, 0.8333, 0.2435], ["N", 0.5, 0.3333, 0.2435], ["N", 0.6667, 0.6667, 0.2435], ["N", 0.8333, 1.0, 0.2435], ["N", 0.6667, 0.1667, 0.2435], ["N", 0.8333, 0.5, 0.2435], ["N", 0.0, 0.8333, 0.2435], ["N", 1.0, 0.3333, 0.2435], ["H", 0.3333, 1.0, 0.266], ["H", 0.1667, 0.1667, 0.266], ["H", 0.3333, 0.5, 0.266], ["H", 0.5, 0.8333, 0.266], ["H", 0.6667, 0.6667, 0.266], ["H", 0.6667, 0.1667, 0.266], ["H", 0.8333, 0.5, 0.266], ["H", 0.0, 0.8333, 0.266], ["H", 1.0, 0.3333, 0.266], ["Ti", 0.0034, 0.8163, 0.6803], ["O", 0.3771, 0.487, 0.8104], ["Ti", 0.4963, 0.8564, 0.9423], ["O", 0.8155, 0.3894, 0.7237], ["Ti", 0.4204, 0.711, 0.7224], ["O", 0.8275, 0.4914, 0.8009], ["N", 0.9399, 0.9947, 0.9286], ["O", 0.7196, 0.7527, 0.9131], ["N", 0.9571, 0.3254, 0.9095], ["O", 0.4689, 0.2675, 0.9104], ["O", 0.7597, 0.6975, 0.7559], ["O", 0.3054, 0.1932, 0.8558], ["Si", 0.8972, 0.8751, 0.8441], ["O", 0.3704, 0.7052, 0.9606], ["O", 0.7489, 0.1475, 0.7433], ["Ti", 0.7756, 0.2608, 0.9302], ["Ti", 0.5528, 0.5797, 0.8234], ["Si", 0.9049, 0.6129, 0.8264], ["N", 0.6267, 0.4453, 0.7023], ["Si", 0.7895, 0.6611, 0.9268], ["N", 0.1592, 0.8254, 0.6586], ["O", 0.5122, 0.6443, 0.8582], ["O", 0.4996, 0.4422, 0.9574], ["O", 0.1585, 0.5088, 0.7945], ["O", 0.573, 0.2392, 0.7586], ["Si", 0.2828, 0.996, 0.9402], ["O", 0.2327, 0.5122, 0.7139], ["Si", 0.498, 0.8196, 0.7908], ["O", 0.2212, 0.9644, 0.8205], ["O", 0.6774, 0.9574, 0.9107], ["O", 0.3706, 0.2641, 0.7335], ["N", 0.1329, 0.2668, 0.8233], ["Ti", 0.2965, 0.2217, 0.8959], ["Si", 0.3969, 0.1716, 0.7585], ["O", 0.1483, 0.2959, 0.9586], ["O", 0.8762, 0.1789, 0.7947], ["Ti", 0.8713, 0.5182, 0.6926], ["N", 0.8524, 0.7346, 0.8206], ["O", 0.3773, 0.94, 0.9191], ["N", 0.4236, 0.7547, 0.7581], ["Si", 0.7118, 0.8509, 0.6901], ["N", 0.8234, 0.6495, 0.6635], ["O", 0.7246, 0.0987, 0.6584], ["N", 0.38, 0.2074, 0.6659], ["Si", 0.7659, 0.9011, 0.9307], ["N", 0.1739, 0.8469, 0.9587], ["N", 0.8502, 0.9807, 0.759], ["Ti", 0.162, 0.8402, 0.7369], ["N", 0.9724, 0.0042, 0.8175], ["O", 0.9941, 0.5605, 0.9581], ["N", 0.9928, 0.4871, 0.6654], ["Si", 0.9611, 0.1527, 0.821], ["N", 0.4221, 0.7473, 0.8992], ["Si", 0.7678, 0.0673, 0.771], ["O", 0.3511, 0.1993, 0.7911], ["O", 0.6401, 0.2188, 0.823], ["Ti", 0.2174, 0.1313, 0.8221], ["O", 0.3005, 0.674, 0.6594], ["Ti", 0.6383, 0.3717, 0.8055], ["Ti", 0.0443, 0.3193, 0.8769], ["Si", 0.0668, 0.7015, 0.9385], ["O", 0.6656, 0.8534, 0.96], ["O", 0.068, 0.0271, 0.6564], ["O", 0.8776, 0.9179, 0.7004], ["O", 0.3596, 0.4193, 0.9], ["Ti", 0.9945, 0.0208, 0.7311], ["O", 0.8655, 0.5393, 0.8587], ["Si", 0.5727, 0.3777, 0.9367], ["O", 0.1926, 0.4953, 0.8659], ["O", 0.5759, 0.4677, 0.7795], ["N", 0.5798, 0.1617, 0.7013], ["N", 0.1158, 0.2014, 0.7128], ["Si", 0.5998, 0.0337, 0.6829], ["O", 0.5245, 0.5293, 0.6559], ["Si", 0.1737, 0.6587, 0.7938], ["O", 0.7797, 0.662, 0.9619], ["Ti", 0.1981, 0.1344, 0.6839], ["O", 0.0001, 0.9098, 0.8719], ["O", 0.1563, 0.683, 0.9114], ["O", 0.3594, 0.1308, 0.9609], ["Ti", 0.265, 0.3622, 0.7325], ["O", 0.035, 0.8996, 0.7579], ["O", 0.4471, 0.5419, 0.7345], ["Si", 0.2284, 0.8346, 0.8328], ["O", 0.7592, 0.8734, 0.8561], ["Si", 0.0241, 0.9226, 0.9086], ["O", 0.888, 0.1852, 0.8501], ["O", 0.2972, 0.7999, 0.7081], ["Si", 0.5483, 0.2831, 0.682], ["N", 0.0848, 0.6858, 0.8209], ["O", 0.1384, 0.9741, 0.7073], ["O", 0.1084, 0.2147, 0.8938], ["Si", 0.6812, 0.2393, 0.7325], ["O", 0.7236, 0.8415, 0.6551], ["N", 0.1992, 0.032, 0.9123], ["Ti", 0.0056, 0.2041, 0.9344], ["O", 0.5728, 0.96, 0.8542], ["O", 0.3183, 0.007, 0.7497], ["Si", 0.6528, 0.577, 0.6781], ["Si", 0.2164, 0.4026, 0.801], ["O", 0.3356, 0.7903, 0.8085], ["O", 0.6702, 0.342, 0.6566], ["Si", 0.2938, 0.815, 0.6727], ["Ti", 0.6928, 0.4186, 0.8753], ["O", 0.2815, 0.8463, 0.8653], ["O", 0.5276, 0.0015, 0.9632], ["N", 0.8391, 0.1686, 0.9551], ["N", 0.9626, 0.7498, 0.9184], ["N", 0.6932, 0.5011, 0.9113], ["Ti", 0.3576, 0.5604, 0.8842], ["N", 0.6005, 0.446, 0.8383], ["O", 0.6458, 0.6881, 0.7016], ["N", 0.6983, 0.2512, 0.8859], ["O", 0.1776, 0.3591, 0.6579], ["N", 0.0012, 0.6977, 0.7092], ["Ti", 0.6934, 0.1529, 0.8535], ["Ti", 0.157, 0.4889, 0.6771], ["Ti", 0.6077, 0.5382, 0.7423], ["O", 0.4494, 0.9521, 0.6605], ["O", 0.1971, 0.3343, 0.7679], ["O", 0.5844, 0.7478, 0.8029], ["N", 0.594, 0.8959, 0.7016], ["Ti", 0.8751, 0.8399, 0.7808], ["Si", 0.3021, 0.7999, 0.8979], ["O", 0.6142, 0.983, 0.787], ["Ti", 0.6034, 0.8436, 0.8758], ["O", 0.1469, 0.7074, 0.7623], ["N", 0.6729, 0.3207, 0.9545]]}, "structure_after_r2scan": {"lattice_angstrom": [[9.567, 5.524, 0.0], [-9.567, 5.524, 0.0], [0.0, 0.0, 45.298]], "sites_fractional": [["Ga", 0.9937, 0.4976, 0.623], ["Ga", 0.1615, 0.8337, 0.618], ["Ga", 0.0035, 0.0048, 0.6179], ["Ga", 0.1629, 0.3323, 0.6183], ["Ga", 0.3299, 0.6669, 0.6175], ["Ga", 0.3418, 0.175, 0.6233], ["Ga", 0.5004, 0.5033, 0.6173], ["Ga", 0.6708, 0.8338, 0.6178], ["Ga", 0.4944, 0.9977, 0.6181], ["Ga", 0.6654, 0.3354, 0.6173], ["Ga", 0.8282, 0.6636, 0.6209], ["Ga", 0.8164, 0.1577, 0.6225], ["N", 0.1612, 0.6633, 0.6051], ["N", 0.3313, 0.0037, 0.6057], ["N", 0.1739, 0.1717, 0.6055], ["N", 0.3307, 0.5015, 0.605], ["N", 0.5, 0.8331, 0.6057], ["N", 0.4989, 0.3356, 0.6045], ["N", 0.6683, 0.6676, 0.6037], ["N", 0.836, 0.0057, 0.6054], ["N", 0.6592, 0.1642, 0.6048], ["N", 0.8347, 0.5016, 0.6054], ["N", 0.9938, 0.8319, 0.6052], ["N", 0.9894, 0.3274, 0.6076], ["Ga", 0.1648, 0.6653, 0.5622], ["Ga", 0.3331, 0.0016, 0.5624], ["Ga", 0.169, 0.1678, 0.5624], ["Ga", 0.3331, 0.5001, 0.5617], ["Ga", 0.5002, 0.8333, 0.5619], ["Ga", 0.499, 0.3327, 0.5619], ["Ga", 0.6678, 0.6667, 0.5615], ["Ga", 0.8344, 0.002, 0.5622], ["Ga", 0.6664, 0.1665, 0.5619], ["Ga", 0.8347, 0.5012, 0.5624], ["Ga", 0.9982, 0.8324, 0.5621], ["Ga", 0.9973, 0.3325, 0.5634], ["N", 0.0, 0.5, 0.5479], ["N", 0.1667, 0.8333, 0.5479], ["N", 0.0, 0.0, 0.5479], ["N", 0.1667, 0.3333, 0.5479], ["N", 0.3333, 0.6667, 0.5479], ["N", 0.3333, 0.1667, 0.5479], ["N", 0.5, 0.5, 0.5479], ["N", 0.6667, 0.8333, 0.5479], ["N", 0.5, 0.0, 0.5479], ["N", 0.6667, 0.3333, 0.5479], ["N", 0.8333, 0.6667, 0.5479], ["N", 0.8333, 0.1667, 0.5479], ["Ga", 0.0, 0.5, 0.5047], ["Ga", 0.1667, 0.8333, 0.5047], ["Ga", 0.0, 0.0, 0.5047], ["Ga", 0.1667, 0.3333, 0.5047], ["Ga", 0.3333, 0.6667, 0.5047], ["Ga", 0.3333, 0.1667, 0.5047], ["Ga", 0.5, 0.5, 0.5047], ["Ga", 0.6667, 0.8333, 0.5047], ["Ga", 0.5, 0.0, 0.5047], ["Ga", 0.6667, 0.3333, 0.5047], ["Ga", 0.8333, 0.6667, 0.5047], ["Ga", 0.8333, 0.1667, 0.5047], ["N", 0.1667, 0.6667, 0.4906], ["N", 0.3333, 1.0, 0.4906], ["N", 0.1667, 0.1667, 0.4906], ["N", 0.3333, 0.5, 0.4906], ["N", 0.5, 0.8333, 0.4906], ["N", 0.5, 0.3333, 0.4906], ["N", 0.6667, 0.6667, 0.4906], ["N", 0.8333, 1.0, 0.4906], ["N", 0.6667, 0.1667, 0.4906], ["N", 0.8333, 0.5, 0.4906], ["N", 0.0, 0.8333, 0.4906], ["N", 1.0, 0.3333, 0.4906], ["Ga", 0.1667, 0.6667, 0.4474], ["Ga", 0.3333, 1.0, 0.4474], ["Ga", 0.1667, 0.1667, 0.4474], ["Ga", 0.3333, 0.5, 0.4474], ["Ga", 0.5, 0.8333, 0.4474], ["Ga", 0.5, 0.3333, 0.4474], ["Ga", 0.6667, 0.6667, 0.4474], ["Ga", 0.8333, 1.0, 0.4474], ["Ga", 0.6667, 0.1667, 0.4474], ["Ga", 0.8333, 0.5, 0.4474], ["Ga", 0.0, 0.8333, 0.4474], ["Ga", 1.0, 0.3333, 0.4474], ["N", 0.0, 0.5, 0.4333], ["N", 0.1667, 0.8333, 0.4333], ["N", 0.0, 0.0, 0.4333], ["N", 0.1667, 0.3333, 0.4333], ["N", 0.3333, 0.6667, 0.4333], ["N", 0.3333, 0.1667, 0.4333], ["N", 0.5, 0.5, 0.4333], ["N", 0.6667, 0.8333, 0.4333], ["N", 0.5, 0.0, 0.4333], ["N", 0.6667, 0.3333, 0.4333], ["N", 0.8333, 0.6667, 0.4333], ["N", 0.8333, 0.1667, 0.4333], ["Ga", 0.0, 0.5, 0.3901], ["Ga", 0.1667, 0.8333, 0.3901], ["Ga", 0.0, 0.0, 0.3901], ["Ga", 0.1667, 0.3333, 0.3901], ["Ga", 0.3333, 0.6667, 0.3901], ["Ga", 0.3333, 0.1667, 0.3901], ["Ga", 0.5, 0.5, 0.3901], ["Ga", 0.6667, 0.8333, 0.3901], ["Ga", 0.5, 0.0, 0.3901], ["Ga", 0.6667, 0.3333, 0.3901], ["Ga", 0.8333, 0.6667, 0.3901], ["Ga", 0.8333, 0.1667, 0.3901], ["N", 0.1667, 0.6667, 0.3759], ["N", 0.3333, 1.0, 0.3759], ["N", 0.1667, 0.1667, 0.3759], ["N", 0.3333, 0.5, 0.3759], ["N", 0.5, 0.8333, 0.3759], ["N", 0.5, 0.3333, 0.3759], ["N", 0.6667, 0.6667, 0.3759], ["N", 0.8333, 1.0, 0.3759], ["N", 0.6667, 0.1667, 0.3759], ["N", 0.8333, 0.5, 0.3759], ["N", 0.0, 0.8333, 0.3759], ["N", 1.0, 0.3333, 0.3759], ["H", 0.3333, 1.0, 0.3534], ["H", 0.1667, 0.1667, 0.3534], ["H", 0.3333, 0.5, 0.3534], ["H", 0.5, 0.8333, 0.3534], ["H", 0.6667, 0.6667, 0.3534], ["H", 0.6667, 0.1667, 0.3534], ["H", 0.8333, 0.5, 0.3534], ["H", 0.0, 0.8333, 0.3534], ["H", 1.0, 0.3333, 0.3534], ["Ga", 0.0015, 0.5093, 0.998], ["Ga", 0.1732, 0.8351, 0.0001], ["Ga", 0.0028, 0.9986, 0.0054], ["Ga", 0.1671, 0.3323, 0.999], ["Ga", 0.3387, 0.6689, 0.0008], ["Ga", 0.3406, 0.1623, 0.0003], ["Ga", 0.5028, 0.4915, 0.9972], ["Ga", 0.6674, 0.8315, 0.0017], ["Ga", 0.5044, 0.0012, 0.0033], ["Ga", 0.6688, 0.3293, 0.9973], ["Ga", 0.8279, 0.662, 0.0002], ["Ga", 0.8341, 0.1693, 0.9975], ["N", 0.1704, 0.6669, 0.0142], ["N", 0.3357, 0.9969, 0.0162], ["N", 0.1715, 0.1656, 0.0136], ["N", 0.3367, 0.4973, 0.0122], ["N", 0.5044, 0.8333, 0.0161], ["N", 0.5036, 0.3294, 0.0142], ["N", 0.6615, 0.6627, 0.0144], ["N", 0.8368, 0.0023, 0.0136], ["N", 0.6727, 0.169, 0.0147], ["N", 0.8323, 0.4986, 0.0138], ["N", 0.9991, 0.8296, 0.0139], ["N", 0.0019, 0.3387, 0.0123], ["Ga", 0.1668, 0.6661, 0.057], ["Ga", 0.3335, 0.9996, 0.0581], ["Ga", 0.169, 0.168, 0.0575], ["Ga", 0.3347, 0.4997, 0.0561], ["Ga", 0.5001, 0.8332, 0.0581], ["Ga", 0.5015, 0.3333, 0.0567], ["Ga", 0.665, 0.6652, 0.0571], ["Ga", 0.8326, 0.001, 0.0575], ["Ga", 0.6681, 0.1684, 0.0572], ["Ga", 0.8327, 0.4988, 0.0566], ["Ga", 0.9996, 0.8312, 0.0576], ["Ga", 0.9999, 0.3348, 0.056], ["N", 0.0, 0.5, 0.0715], ["N", 0.1667, 0.8333, 0.0715], ["N", 0.0, 0.0, 0.0715], ["N", 0.1667, 0.3333, 0.0715], ["N", 0.3333, 0.6667, 0.0715], ["N", 0.3333, 0.1667, 0.0715], ["N", 0.5, 0.5, 0.0715], ["N", 0.6667, 0.8333, 0.0715], ["N", 0.5, 0.0, 0.0715], ["N", 0.6667, 0.3333, 0.0715], ["N", 0.8333, 0.6667, 0.0715], ["N", 0.8333, 0.1667, 0.0715], ["Ga", 0.0, 0.5, 0.1147], ["Ga", 0.1667, 0.8333, 0.1147], ["Ga", 0.0, 0.0, 0.1147], ["Ga", 0.1667, 0.3333, 0.1147], ["Ga", 0.3333, 0.6667, 0.1147], ["Ga", 0.3333, 0.1667, 0.1147], ["Ga", 0.5, 0.5, 0.1147], ["Ga", 0.6667, 0.8333, 0.1147], ["Ga", 0.5, 0.0, 0.1147], ["Ga", 0.6667, 0.3333, 0.1147], ["Ga", 0.8333, 0.6667, 0.1147], ["Ga", 0.8333, 0.1667, 0.1147], ["N", 0.1667, 0.6667, 0.1288], ["N", 0.3333, 1.0, 0.1288], ["N", 0.1667, 0.1667, 0.1288], ["N", 0.3333, 0.5, 0.1288], ["N", 0.5, 0.8333, 0.1288], ["N", 0.5, 0.3333, 0.1288], ["N", 0.6667, 0.6667, 0.1288], ["N", 0.8333, 1.0, 0.1288], ["N", 0.6667, 0.1667, 0.1288], ["N", 0.8333, 0.5, 0.1288], ["N", 0.0, 0.8333, 0.1288], ["N", 1.0, 0.3333, 0.1288], ["Ga", 0.1667, 0.6667, 0.172], ["Ga", 0.3333, 1.0, 0.172], ["Ga", 0.1667, 0.1667, 0.172], ["Ga", 0.3333, 0.5, 0.172], ["Ga", 0.5, 0.8333, 0.172], ["Ga", 0.5, 0.3333, 0.172], ["Ga", 0.6667, 0.6667, 0.172], ["Ga", 0.8333, 1.0, 0.172], ["Ga", 0.6667, 0.1667, 0.172], ["Ga", 0.8333, 0.5, 0.172], ["Ga", 0.0, 0.8333, 0.172], ["Ga", 1.0, 0.3333, 0.172], ["N", 0.0, 0.5, 0.1861], ["N", 0.1667, 0.8333, 0.1861], ["N", 0.0, 0.0, 0.1861], ["N", 0.1667, 0.3333, 0.1861], ["N", 0.3333, 0.6667, 0.1861], ["N", 0.3333, 0.1667, 0.1861], ["N", 0.5, 0.5, 0.1861], ["N", 0.6667, 0.8333, 0.1861], ["N", 0.5, 0.0, 0.1861], ["N", 0.6667, 0.3333, 0.1861], ["N", 0.8333, 0.6667, 0.1861], ["N", 0.8333, 0.1667, 0.1861], ["Ga", 0.0, 0.5, 0.2293], ["Ga", 0.1667, 0.8333, 0.2293], ["Ga", 0.0, 0.0, 0.2293], ["Ga", 0.1667, 0.3333, 0.2293], ["Ga", 0.3333, 0.6667, 0.2293], ["Ga", 0.3333, 0.1667, 0.2293], ["Ga", 0.5, 0.5, 0.2293], ["Ga", 0.6667, 0.8333, 0.2293], ["Ga", 0.5, 0.0, 0.2293], ["Ga", 0.6667, 0.3333, 0.2293], ["Ga", 0.8333, 0.6667, 0.2293], ["Ga", 0.8333, 0.1667, 0.2293], ["N", 0.1667, 0.6667, 0.2435], ["N", 0.3333, 1.0, 0.2435], ["N", 0.1667, 0.1667, 0.2435], ["N", 0.3333, 0.5, 0.2435], ["N", 0.5, 0.8333, 0.2435], ["N", 0.5, 0.3333, 0.2435], ["N", 0.6667, 0.6667, 0.2435], ["N", 0.8333, 1.0, 0.2435], ["N", 0.6667, 0.1667, 0.2435], ["N", 0.8333, 0.5, 0.2435], ["N", 0.0, 0.8333, 0.2435], ["N", 1.0, 0.3333, 0.2435], ["H", 0.3333, 1.0, 0.266], ["H", 0.1667, 0.1667, 0.266], ["H", 0.3333, 0.5, 0.266], ["H", 0.5, 0.8333, 0.266], ["H", 0.6667, 0.6667, 0.266], ["H", 0.6667, 0.1667, 0.266], ["H", 0.8333, 0.5, 0.266], ["H", 0.0, 0.8333, 0.266], ["H", 1.0, 0.3333, 0.266], ["Ti", 0.0032, 0.8178, 0.6801], ["O", 0.3746, 0.4894, 0.8125], ["Ti", 0.4974, 0.8572, 0.9419], ["O", 0.8159, 0.3941, 0.7241], ["Ti", 0.4189, 0.7136, 0.723], ["O", 0.8243, 0.4924, 0.8023], ["N", 0.9391, 0.9942, 0.9301], ["O", 0.7191, 0.7511, 0.9137], ["N", 0.9612, 0.33, 0.9099], ["O", 0.4661, 0.2663, 0.9116], ["O", 0.7573, 0.6972, 0.7571], ["O", 0.3046, 0.1979, 0.8563], ["Si", 0.9009, 0.8812, 0.8446], ["O", 0.3763, 0.7069, 0.9613], ["O", 0.7528, 0.1543, 0.7443], ["Ti", 0.7786, 0.266, 0.9303], ["Ti", 0.5542, 0.5834, 0.8225], ["Si", 0.9051, 0.6157, 0.827], ["N", 0.6221, 0.4445, 0.7032], ["Si", 0.7905, 0.6607, 0.927], ["N", 0.1599, 0.8253, 0.6594], ["O", 0.5199, 0.6478, 0.8588], ["O", 0.5, 0.4403, 0.9583], ["O", 0.1604, 0.514, 0.7947], ["O", 0.5754, 0.2437, 0.759], ["Si", 0.286, 0.9975, 0.9403], ["O", 0.2291, 0.5115, 0.7141], ["Si", 0.4962, 0.8252, 0.7908], ["O", 0.2182, 0.9678, 0.8222], ["O", 0.6751, 0.9544, 0.9114], ["O", 0.3739, 0.2715, 0.7356], ["N", 0.1313, 0.2747, 0.8253], ["Ti", 0.2962, 0.225, 0.8965], ["Si", 0.3996, 0.1751, 0.7594], ["O", 0.1441, 0.2923, 0.9595], ["O", 0.8731, 0.1818, 0.7961], ["Ti", 0.8722, 0.5213, 0.693], ["N", 0.8539, 0.7389, 0.8218], ["O", 0.3777, 0.9393, 0.9192], ["N", 0.4196, 0.7565, 0.7586], ["Si", 0.7079, 0.8499, 0.6908], ["N", 0.8218, 0.6494, 0.6644], ["O", 0.7277, 0.1005, 0.6598], ["N", 0.377, 0.206, 0.667], ["Si", 0.7651, 0.8992, 0.9309], ["N", 0.1784, 0.8486, 0.9593], ["N", 0.851, 0.9829, 0.7607], ["Ti", 0.1615, 0.8445, 0.7367], ["N", 0.9775, 0.0112, 0.8185], ["O", 0.9959, 0.5639, 0.959], ["N", 0.9948, 0.4894, 0.6665], ["Si", 0.9611, 0.1569, 0.8219], ["N", 0.4214, 0.7449, 0.8997], ["Si", 0.7689, 0.0714, 0.7718], ["O", 0.3596, 0.2035, 0.7926], ["O", 0.6392, 0.2253, 0.8251], ["Ti", 0.2183, 0.1361, 0.8225], ["O", 0.302, 0.6737, 0.6603], ["Ti", 0.6348, 0.3736, 0.8063], ["Ti", 0.0482, 0.3221, 0.8771], ["Si", 0.0694, 0.7038, 0.9389], ["O", 0.667, 0.8545, 0.9606], ["O", 0.0571, 0.0199, 0.6573], ["O", 0.8725, 0.9189, 0.7013], ["O", 0.358, 0.4213, 0.9023], ["Ti", 0.992, 0.02, 0.7316], ["O", 0.8662, 0.5434, 0.8597], ["Si", 0.5734, 0.3778, 0.9371], ["O", 0.1946, 0.4992, 0.8669], ["O", 0.5735, 0.4755, 0.7813], ["N", 0.5793, 0.1624, 0.7021], ["N", 0.1162, 0.2006, 0.7141], ["Si", 0.6002, 0.0347, 0.6836], ["O", 0.5213, 0.5278, 0.6568], ["Si", 0.1723, 0.6624, 0.7939], ["O", 0.7784, 0.6593, 0.9622], ["Ti", 0.1922, 0.1359, 0.6833], ["O", 0.0015, 0.9117, 0.8728], ["O", 0.1581, 0.6838, 0.9121], ["O", 0.3638, 0.13, 0.9618], ["Ti", 0.2649, 0.3632, 0.7336], ["O", 0.0336, 0.8995, 0.7585], ["O", 0.4446, 0.5451, 0.7362], ["Si", 0.2274, 0.8372, 0.8331], ["O", 0.7654, 0.883, 0.8572], ["Si", 0.025, 0.925, 0.9092], ["O", 0.8874, 0.1858, 0.8516], ["O", 0.2957, 0.8016, 0.7086], ["Si", 0.5465, 0.2832, 0.6827], ["N", 0.0843, 0.6872, 0.8216], ["O", 0.134, 0.9754, 0.7075], ["O", 0.1072, 0.2142, 0.8952], ["Si", 0.6826, 0.2425, 0.7327], ["O", 0.714, 0.836, 0.6559], ["N", 0.1996, 0.0362, 0.9139], ["Ti", 0.0055, 0.2047, 0.9343], ["O", 0.57, 0.9632, 0.856], ["O", 0.3172, 0.0107, 0.7508], ["Si", 0.6505, 0.5766, 0.6788], ["Si", 0.2157, 0.4064, 0.8019], ["O", 0.3346, 0.7958, 0.8088], ["O", 0.6684, 0.3429, 0.6573], ["Si", 0.2949, 0.8151, 0.6731], ["Ti", 0.6937, 0.4201, 0.8752], ["O", 0.2796, 0.847, 0.8657], ["O", 0.5268, 0.0004, 0.9636], ["N", 0.8387, 0.1732, 0.9555], ["N", 0.9644, 0.7526, 0.9196], ["N", 0.694, 0.4998, 0.9118], ["Ti", 0.3619, 0.5608, 0.8838], ["N", 0.6011, 0.4509, 0.8392], ["O", 0.6449, 0.6875, 0.7027], ["N", 0.698, 0.2532, 0.8867], ["O", 0.1761, 0.352, 0.6591], ["N", 0.9976, 0.701, 0.71], ["Ti", 0.694, 0.1551, 0.8542], ["Ti", 0.1583, 0.4873, 0.6773], ["Ti", 0.6046, 0.5395, 0.7433], ["O", 0.4503, 0.9524, 0.6612], ["O", 0.1985, 0.3341, 0.7693], ["O", 0.58, 0.7534, 0.804], ["N", 0.5925, 0.897, 0.703], ["Ti", 0.8757, 0.841, 0.7815], ["Si", 0.3023, 0.7989, 0.8978], ["O", 0.6137, 0.9883, 0.7874], ["Ti", 0.6042, 0.8441, 0.8755], ["O", 0.1443, 0.7123, 0.7627], ["N", 0.6752, 0.3226, 0.9553]]}, "definitions": "The barrier for holes is the channel's valence edge less the insulator's, and that for electrons is the insulator's conduction edge less the channel's. By our own rule, the glass's valence edge passes over one filled level for every 20 anions, which in oxides usually puts it 0.2 to 0.7 eV under the highest, and with nitrogen can put it further. Its conduction edge passes over up to as many empty levels that are spread over fewer than ten atoms.", "run_times": ["r²SCAN and HSE06 on the channel's crystal (4 atoms): 11 s on 16 vCPUs (Intel Xeon).", "melt, quench and vibrations of the glass with PET-MAD, 6 runs (115 atoms): 1,496 to 3,101 s each on 4 vCPUs (AMD EPYC).", "r²SCAN relaxation of the glass in the DFT code, 6 runs (115 atoms): 349 to 1,073 s each on 16 vCPUs (Intel Xeon).", "levels of the glass in the DFT code, once with HSE06 and twice with dielectric-dependent PBE0, 6 runs (115 atoms): 582 to 804 s each on 16 vCPUs (Intel Xeon).", "melt and quench of the insulator on the channel with PET-MAD, 10 runs (296 atoms): 568 to 1,846 s each on 16 vCPUs (AMD EPYC, Intel Xeon).", "r²SCAN relaxation of the stack in the DFT code, 10 runs (386 atoms): 430 to 943 s each on 16 vCPUs (Intel Xeon)."]}